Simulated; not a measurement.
{"formula": "La2YSe3", "space_group": "P-3m1", "property": "relaxed structure and formation energy", "method": {"name": "r²SCAN+rVV10", "program": "dft", "known_error": "On compounds with a large volume per atom in our tests, it missed measured formation enthalpies by 0.06 eV per atom and volumes by 1.7% on average. Its competing phases and elements may have used one too. Put on one zero, their energies agreed within 0.13 meV per atom in nine of ten, but about one magnetic run in fifty ended in another state."}, "notes": ["A learned potential took the relaxation's first steps, and DFT finished it. No distortion of lower symmetry was looked for, except any that an order of spins or orbitals brings, so the crystal may be unstable against one.", "The hull is built from a list of measured and predicted phases of these elements, in the same method. Most of those were relaxed by a learned potential and then loosely by DFT, which in a few left the potential's cell as it was.", "In our tests the cohesive energies of 22 transition metals missed by 0.4 eV per atom on average, and a compound carries its elements' errors in proportion.", "The states at the Fermi level are averaged over about 0.1 eV.", "A label such as Se1 counts that element's sites, in the structure's order.", "The formation energy is relative to double hcp La, hcp Y (ferromagnetic in r²SCAN+rVV10, unlike the real metal; the moments lower that metal by about 40 meV per Y atom) and trigonal Se.", "Our list of phases has no other structure of this formula, so none was compared."], "values": {"formation_energy_eV_per_atom": -2.199, "energy_above_hull_meV_per_atom": 2, "cohesive_energy_eV_per_atom": 5.68, "band_gap_eV": 0.0, "states_at_fermi_level_per_eV_per_atom": 0.57, "unenhanced_sommerfeld_coefficient_mJ_per_K2_per_mol_of_atoms": 1.35, "density_g_per_cm3": 6.29, "volume_Å3_per_atom": 26.54, "magnetic_order": "none", "dimensions_of_bonding": 3, "is_polar": false, "nearest_neighbours_Å": {"Y–Se": 2.89, "La–Se": 3.01}, "neighbours": {"La": "6 Se (3 at 3.01 and 3 at 3.05 Å) [LaSe₆ octahedron]", "Y": "6 Se at 2.89 Å [YSe₆ octahedron, angles 87 to 93°]", "Se1": "6 La at 3.01 Å", "Se2": "3 Y at 2.89 Å and 3 La at 3.05 Å"}, "lowest_mixture_of_other_formulas": [{"formula": "LaYSe2", "space_group": "R-3m", "share_of_atoms": 0.667, "formation_energy_eV_per_atom": -2.164, "structure_is_by_analogy": true}, {"formula": "LaSe", "space_group": "Fm-3m", "share_of_atoms": 0.333, "formation_energy_eV_per_atom": -2.274, "structure_is_from": "the Materials Project"}], "energy_above_that_mixture_meV_per_atom": 2}, "structure": {"cell": {"a": 4.202, "c": 10.414}, "sites": [["La", "2d", "1/3", "2/3", 0.3286], ["Y", "1a", 0, 0, 0], ["Se", "1b", 0, 0, 0.5], ["Se", "2d", "1/3", "2/3", 0.8493]], "relaxed_in": "r²SCAN+rVV10", "before_relaxation": {"source": "a calculated one from the Open Quantum Materials Database", "space_group": "P-3m1", "cell": {"a": 4.214, "c": 10.45}, "sites": [["La", "2d", "1/3", "2/3", 0.3292], ["Y", "1a", 0, 0, 0], ["Se", "1b", 0, 0, 0.5], ["Se", "2d", "1/3", "2/3", 0.8476]]}}, "notes_on_the_results": {"notes": ["Through its 6 Se, La shares edges with 9 La and 3 Y, and corners with 3 La (La–Se–La 180°) and 3 Y. Through its 6 Se, Y shares edges with 6 La and 6 Y, and corners with 6 La.", "The relaxed crystal is itself among the listed phases, one from OQMD.", "No lower state came from starting with parallel or opposed spins."]}, "run_times": {"relaxation_and_ground_state": ["The learned potential PET-MAD, first guess at the structure, which DFT may not use (6 atoms): 14 s on 4 vCPUs (AMD EPYC).", "r²SCAN+rVV10 single point, 8 runs (6 atoms): from 7 s (243 k-points, light settings) to 16 s (243 k-points, spin-polarised, light settings) on 4 vCPUs (AMD EPYC), summing to 98 s.", "r²SCAN+rVV10 single point, 4 runs (12 atoms, 144 k-points, spin-polarised, light settings): 10 to 16 s each on 16 vCPUs (AMD EPYC), summing to 51 s.", "r²SCAN+rVV10 relaxation, 2 runs (6 atoms, 5 steps): 8 s (243 k-points) and 10 s (576 k-points) on 16 vCPUs (AMD EPYC).", "r²SCAN+rVV10 single point with band energies (6 atoms, 400 k-points, bands at 192 k-points): 10 s on 16 vCPUs (AMD EPYC).", "Together these used 29 vCPU-minutes."]}}